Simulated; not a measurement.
{"formula": "Hf2Ti4Ge3C3", "space_group": "C2/c", "property": "band gap", "method": {"name": "HSE06, without phonons or spin–orbit coupling", "program": "dft", "known_error": "In our tests HSE06 closed several narrow gaps, of up to 0.3 eV, and an optical one of 0.75 eV. A zero can also be false where the real crystal has a lower symmetry."}, "structure": {"cell": {"a": 9.482, "b": 5.472, "c": 13.428, "beta": 103.7}, "sites": [["Hf", "8f", 0.0493, 0.0827, 0.9009], ["Ti", "8f", 0.1124, 0.4156, 0.0863], ["Ti", "8f", 0.2213, 0.4171, 0.4137], ["Ge", "4e", 0, 0.5408, 0.25], ["Ge", "8f", 0.1888, 0.1041, 0.2505], ["C", "4c", 0.25, 0.25, 0], ["C", "8f", 0.0845, 0.2534, 0.5]], "relaxed_in": "r²SCAN", "starting_structure": "a calculated one from the Open Quantum Materials Database"}, "values": {"band_gap_eV": 0.0}, "ground_state": {"method": "r²SCAN", "program": "dft", "energy_above_hull_meV_per_atom": 19, "band_gap_eV": 0.0, "band_gap_with_spin_orbit_eV": 0.0, "magnetic_order": "none"}, "run_times": {"this_property": ["HSE06 single point with band energies (24 atoms, 50 k-points, bands at 14 k-points): 93 s on 16 vCPUs (Intel Xeon)."]}}